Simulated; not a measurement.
{"formula": "MgInTiCl6", "space_group": "Cc", "property": "relaxed structure and formation energy", "method": {"name": "r²SCAN+U+rVV10 (U = 1.4 eV on Ti)", "program": "dft", "known_error": "On oxides and halides with a U in our tests, it missed measured formation enthalpies by 0.03 eV per atom and volumes by 2% on average. Its competing phases and elements may have used any of our builds. Put on one zero, their energies agreed within 0.13 meV per atom in nine of ten, but about one magnetic run in fifty ended in another state."}, "notes": ["A learned potential took the relaxation's first steps, and DFT finished it. No distortion of lower symmetry was looked for, except any that an order of spins or orbitals brings, so the crystal may be unstable against one.", "The hull is built from a list of measured and predicted phases of these elements, in the same method. Most of those were relaxed by a learned potential and then loosely by DFT, which in a few left the potential's cell as it was.", "The energies of the metals with a U, and of O₂, F₂ and Cl₂, each have a shift that is fitted to measured formation enthalpies.", "A label such as Cl1 counts that element's sites, in the structure's order.", "The formation energy is relative to hcp Mg, fcc In, Ti's fitted energy and Cl₂'s fitted energy.", "Our list of phases has no other structure of this formula, so none was compared.", "In our tests on five chlorides and bromides, the gap in r²SCAN with a U was up to 1.5 eV too narrow.", "r²SCAN+U+rVV10 can choose the wrong magnetic order, or give one to a crystal that really has none.", "A U can give moments to a compound with one d electron that really has none, as it does the metal SrVO₃, and VO₂, whose ions really pair.", "With a U, an order of the d orbitals can distort a crystal far more than it really does."], "caution": "Some of these results are doubtful; see the notes after them.", "structure": {"cell": {"a": 6.425, "b": 11.122, "c": 13.59, "beta": 90.03}, "sites": [["Mg", "4a", 0, 0.1651, 0], ["In", "4a", 0.0072, 0.4997, 0.75], ["Ti", "4a", 0.0037, 0.1674, 0.5], ["Cl", "4a", 0.1318, 0.0048, 0.3974], ["Cl", "4a", 0.1872, 0.3121, 0.3948], ["Cl", "4a", 0.1931, 0.3146, 0.8975], ["Cl", "4a", 0.312, 0.1844, 0.6031], ["Cl", "4a", 0.3219, 0.1868, 0.1022], ["Cl", "4a", 0.3783, 0.4971, 0.1052]], "relaxed_in": "r²SCAN+U+rVV10 (U = 1.4 eV on Ti)", "before_relaxation": {"source": "a calculated one from the Alexandria database", "space_group": "P-31c", "cell": {"a": 6.496, "c": 13.999}, "sites": [["Mg", "2c", "1/3", "2/3", 0.25], ["In", "2b", 0, 0, 0], ["Ti", "2d", "2/3", "1/3", 0.25], ["Cl", "12i", 0.0092, 0.3797, 0.6494]]}}, "values": {"formation_energy_eV_per_atom": -1.756, "energy_above_hull_meV_per_atom": 19, "band_gap_eV": 1.64, "gap_is_direct": true, "least_direct_gap_eV": 1.64, "density_g_per_cm3": 2.73, "volume_Å3_per_atom": 26.97, "magnetic_order": "ferromagnetic", "kind_of_order_is_decided_in_this_method": false, "net_moment_μB_per_formula_unit": 1.0, "dimensions_of_bonding": 3, "is_polar": true, "nearest_neighbours_Å": {"Ti–Cl": 2.43, "Mg–Cl": 2.48, "In–Cl": 3.09}, "neighbours": {"Mg": "6 Cl (2 at 2.48, 1 at 2.49 and 3 at 2.50 Å) [MgCl₆ octahedron, angles 81 to 99°]", "In": "6 Cl at 3.09 to 3.14 Å [InCl₆ octahedron, angles 83 to 97°]", "Ti": "6 Cl at 2.43 to 2.46 Å [TiCl₆ octahedron, angles 83 to 97°]", "Cl1, Cl2, Cl3, Cl4, Cl5 and Cl6": "1 Ti at 2.43 to 2.46 Å, 1 Mg at 2.48 to 2.50 Å and 1 In at 3.09 to 3.14 Å"}, "shortest_distances_of_other_pairs_Å": {"Mg–Ti": 3.69}, "lowest_mixture_of_other_formulas": [{"formula": "MgInCl3", "space_group": "Pnma", "share_of_atoms": 0.556, "formation_energy_eV_per_atom": -1.677, "structure_is_by_analogy": true}, {"formula": "TiCl3", "space_group": "P-1", "share_of_atoms": 0.444, "formation_energy_eV_per_atom": -1.898, "structure_is_from": "the Materials Project"}], "energy_above_that_mixture_meV_per_atom": 19}, "notes_on_the_results": {"notes": ["The lowest orders that were compared lie within 1 meV per magnetic atom of each other, so in this method the crystal would order only below about 10 K, if at all, unless other pairs of spins couple more strongly.", "The crystal's relaxation began in space group P-31c with 18 atoms in the primitive cell, and didn't keep that symmetry.", "Through its 6 Cl, Mg shares edges with 3 Ti, and corners with 6 In. Through its 6 Cl, In shares corners with 6 Mg and 6 Ti. Through its 6 Cl, Ti shares edges with 3 Mg, and corners with 6 In.", "The magnetic order is undecided, since the lowest states are too close to rank with confidence.", "The gap depends on the order: in r²SCAN+U+rVV10 and on the same k-points, another state, with opposed spins and no net moment, has a gap that is 0.14 eV wider.", "Occupations of the d shells' natural orbitals, out of 1 for each spin, with U = 1.4 eV on Ti: Ti, majority 0.99, 0.26, 0.24, 0.11, 0.10 and minority 0.23, 0.22, 0.09 × 2, 0.06.", "The electrons with a U may settle in several states, and this is the lowest that a search found in this cell. The orbitals with a U have less symmetry than the starting structure, and the atoms were free to follow.", "The band gap is direct, at the zone-boundary point k = (0, 1, 0). Both edges of the gap belong to the majority spin. Here k is in the reciprocal axes of the conventional cell."]}, "run_times": {"relaxation_and_ground_state": ["The learned potential PET-MAD, first guess at the structure, which DFT may not use (18 atoms): 10 s on 4 vCPUs (AMD EPYC).", "r²SCAN+U+rVV10 single point, 5 runs (18 atoms): from 20 s (12 k-points, spin-polarised, light settings) to 56 s (32 k-points, spin-polarised) on 4 vCPUs (Intel Xeon), summing to 2.5 min.", "r²SCAN+U+rVV10 single point, 15 runs (spin-polarised): from 13 s (18 atoms, 24 k-points) to 61 s (72 atoms, 6 k-points, light settings) on 16 vCPUs (Intel Xeon), summing to 7.0 min.", "r²SCAN+U+rVV10 search for the lowest filling of the orbitals, 3 runs (18 atoms, spin-polarised, light settings): from 52 s (9 k-points) to 7.2 min (12 k-points) on 4 vCPUs (Intel Xeon), summing to 13 min.", "r²SCAN+U+rVV10 relaxation, 7 runs (spin-polarised): from 36 s (18 atoms, 80 k-points, 2 steps) to 4.9 min (72 atoms, 20 k-points, 2 steps) on 16 vCPUs, summing to 11 min.", "r²SCAN+U+rVV10 single point with band energies, 2 runs (18 atoms, 80 k-points, spin-polarised): 52 s (bands at 20 k-points) and 53 s (bands at 49 k-points) on 16 vCPUs (Intel Xeon).", "Together these used 6.3 vCPU-hours."]}}